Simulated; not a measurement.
{"material": "amorphous SiO₂/largely crystalline HfO₂ with an oxide layer of 75% La and 25% Al", "family": "dipole layers between amorphous silica and largely crystalline hafnia", "design": {"dopant": "La", "codopant": "Al", "share": 25}, "added_cations_1e14_per_cm2": {"Al": 1.81, "La": 5.44}, "method": "Learned potentials made this structure. NEP89 quenched the two films, and PET-MAD relaxed them, and then, with every mass set to 25 u, melted the middle of the stack at 5000 K, held it at 3200 K for 4.5 ps, cooled it to 1400 K in 9 ps and then to 100 K, and relaxed it. r²SCAN at 500 eV (PAW, Γ point, dipole correction) then relaxed it for up to 12 steps, towards 0.12 eV/Å. Atoms tagged 0 stayed where the potentials put them, and those tagged 2 moved as one body. The undoped stacks' and crystalline oxides' values were calculated beforehand in the DFT code, with the same PAW files. A threshold shift is the vacuum step of a blank, which is the same stack with a layer of HfO₂, less this stack's.", "check_against_measurements": "This method missed its check: for six elements, differences between mean shifts were 0.32 V off, where 0.25 was allowed and predicting no change gives 0.44. That supports a large change's direction, and not its size. The other quantities are unchecked. Measured with Al alone, in other stacks: +40 mV for each 10¹⁴/cm² (Suarez-Segovia et al., IEEE Electron Device Letters), and +0.12 V for 0.56 nm of its oxide (Zheng et al., IEEE Transactions on Electron Devices, 2022).", "limits": "There is no silicon channel, gate metal or fixed charge, and the layer was put at the interface by hand. The potentials have no explicit long-range electrostatics. PET-MAD's energies favour large dipoles more than r²SCAN's do, so it probably exaggerates differences between layers. The slab's free faces can set its gap. The melt's height is fixed by an assumed volume for each oxide, which the added thickness mostly repeats.", "note": "This is one small glass. Its step scatters from glass to glass by 0.6 to 1.2 V, depending on the layer, so only the mean of many is a prediction. A state's shares are as the DFT code divides it among the atoms, and another division would give other shares.", "zero_of_the_shifts": "The blank only adds HfO₂ to HfO₂, which should shift nothing, yet its vacuum step lies 0.26 ± 0.05 V from that of the stack with no layer, for an unknown cause. So the zero of these shifts is unsure by about that much, and those from the blank were mostly more negative than the measured ones.", "threshold_shift_of_all_cells_V": {"mean": -0.486, "standard_error": 0.073, "cells": 128, "mean_from_the_stack_with_no_layer": -0.221}, "r2SCAN": {"vacuum_step_hafnia_less_silica_eV": -0.607, "slab_gap_eV": 4.5, "highest_filled_state_shares": {"O": 0.94, "Si": 0.01, "Hf": 0.03, "La": 0.02, "Al": 0.01}, "lowest_empty_state_shares": {"O": 0.39, "Si": 0.0, "Hf": 0.6, "La": 0.0, "Al": 0.0}, "threshold_shift_V": -0.309, "largest_force_left_eV_per_angstrom": 0.392, "dopants": {"Al": {"effective_coordination_number": 3.97, "oxygen_bond_angstrom": 1.757, "share_of_its_oxygens_on_Si": 0.5, "share_of_its_oxygens_on_Hf": 0.5}, "La": {"effective_coordination_number": 4.94, "oxygen_bond_angstrom": 2.385, "share_of_its_oxygens_on_Si": 0.54, "share_of_its_oxygens_on_Hf": 0.54}}, "Si_O_Si_bridges": 38, "oxygens_on_one_Si": 20, "O_O_bonds": 0}, "structure_from_the_learned_potentials": {"cell_angstrom": [10.5, 10.5, 30.0], "elements": "O O O O O O O O O O Si O O Si O Si O Si Si Si O O Si O Si Si O O O O O O O O O Si Si Si Si O O O O Si Si Si Si O O O O O O Si O Si Si Si O Si Si O O O Si O O O O O O O O O Hf O O Hf O O O O Hf Hf O Hf Hf O O O O O O O Hf Hf Hf O O O Hf O O O O Hf O O O O O Hf Hf O O O O Hf O O O Hf Hf O O Hf Hf O O O Hf O Hf O O Hf Hf O Hf O Hf O O O O O O O La O O La Al La Al O La O O O La La O O", "tags": "11111101011001100110110011000111111010000000110010101101010001010100000021221212222211112112111112211221111222121222221121212211222221111121221111111111111111111111", "positions_angstrom": [[0.522, 7.651, 14.452], [4.29, 7.354, 13.512], [10.22, 2.12, 10.998], [1.443, 0.252, 10.078], [1.445, 2.37, 19.615], [9.522, 4.782, 11.498], [4.453, 9.65, 7.053], [7.942, 2.944, 12.282], [8.537, 1.467, 6.604], [4.488, 9.85, 12.766], [2.263, 6.483, 11.109], [7.376, 3.233, 5.292], [0.946, 4.693, 7.293], [6.872, 5.302, 14.68], [6.002, 10.469, 10.753], [6.876, 3.673, 9.215], [5.668, 2.308, 6.816], [3.327, 0.323, 13.348], [0.496, 1.526, 9.705], [7.638, 4.477, 6.332], [7.191, 4.665, 10.447], [7.024, 2.114, 9.617], [7.037, 1.801, 6.077], [3.736, 7.984, 9.112], [10.028, 1.092, 14.813], [0.908, 9.21, 10.45], [4.227, 7.091, 6.705], [0.634, 2.072, 6.885], [2.06, 8.692, 7.187], [9.113, 7.219, 10.897], [3.687, 5.942, 10.493], [2.02, 8.092, 10.937], [2.858, 1.565, 12.414], [3.786, 0.931, 14.824], [10.108, 2.051, 13.448], [10.15, 5.696, 7.317], [7.946, 4.5, 11.886], [1.544, 3.213, 7.623], [5.978, 0.838, 9.464], [6.539, 0.26, 5.7], [0.088, 8.867, 9.019], [5.784, 6.479, 8.682], [7.687, 3.846, 7.83], [4.573, 2.698, 7.942], [5.186, 8.398, 12.684], [4.76, 6.994, 9.864], [0.469, 8.68, 7.437], [9.09, 5.178, 6.192], [5.467, 7.753, 11.119], [5.279, 3.87, 8.857], [7.411, 6.589, 15.46], [10.352, 9.984, 6.661], [1.019, 5.788, 10.345], [9.063, 1.798, 12.189], [9.738, 0.863, 8.792], [1.159, 7.374, 15.915], [5.798, 6.813, 7.075], [9.88, 5.958, 10.381], [4.536, 1.378, 8.898], [9.944, 0.983, 7.191], [3.575, 8.362, 7.523], [0.009, 9.304, 11.78], [6.461, 5.6, 6.246], [0.75, 1.719, 15.637], [6.073, 9.755, 6.916], [2.253, 5.761, 12.563], [9.519, 5.755, 8.81], [6.605, 8.215, 6.764], [3.15, 3.108, 7.282], [6.627, 10.364, 8.332], [1.504, 2.949, 9.21], [10.481, 7.232, 6.92], [4.636, 1.388, 22.891], [8.304, 5.427, 18.861], [1.133, 8.109, 24.281], [1.131, 9.362, 22.698], [0.67, 10.412, 18.817], [6.382, 5.524, 23.18], [6.725, 8.579, 13.164], [1.136, 6.637, 22.893], [6.382, 4.149, 24.651], [8.13, 9.364, 22.698], [9.883, 5.526, 23.181], [4.635, 2.857, 24.282], [6.275, 0.166, 21.069], [0.971, 4.07, 20.587], [9.981, 1.421, 19.289], [9.908, 5.492, 21.04], [8.133, 6.64, 22.89], [9.676, 2.916, 20.668], [2.96, 1.086, 17.379], [1.136, 4.111, 22.701], [8.814, 8.175, 19.314], [8.55, 1.157, 15.485], [4.668, 9.203, 20.473], [1.119, 9.423, 20.429], [10.025, 6.606, 18.924], [2.885, 1.709, 24.708], [2.883, 4.15, 24.659], [2.214, 8.366, 16.633], [8.167, 4.343, 20.556], [9.878, 1.711, 24.708], [2.885, 6.961, 24.708], [6.447, 5.413, 21.102], [6.258, 8.74, 16.776], [3.454, 5.682, 14.27], [2.836, 3.61, 17.338], [6.382, 9.401, 24.656], [8.134, 1.392, 22.882], [4.633, 6.639, 22.889], [2.882, 10.173, 20.994], [9.881, 0.275, 23.181], [4.852, 4.244, 20.482], [6.382, 6.958, 24.708], [9.883, 6.96, 24.707], [4.639, 9.364, 22.696], [4.63, 4.112, 22.7], [2.883, 0.275, 23.181], [4.278, 2.469, 19.651], [0.849, 5.034, 18.883], [1.132, 1.387, 22.898], [6.102, 1.385, 19.272], [4.635, 8.108, 24.28], [4.888, 10.366, 18.898], [2.883, 9.402, 24.65], [8.133, 2.859, 24.277], [2.611, 2.341, 15.8], [2.722, 3.742, 14.268], [8.133, 4.116, 22.695], [6.388, 1.708, 24.705], [8.132, 8.109, 24.282], [9.882, 4.152, 24.652], [6.385, 0.272, 23.18], [6.669, 3.041, 20.26], [8.422, 0.393, 12.216], [7.868, 2.602, 16.61], [7.998, 9.489, 20.559], [10.496, 7.01, 17.01], [1.133, 2.86, 24.285], [4.117, 7.893, 19.073], [2.884, 5.522, 23.185], [9.878, 9.402, 24.653], [9.882, 10.44, 21.06], [8.05, 0.538, 19.214], [6.441, 8.192, 20.436], [4.921, 5.24, 18.79], [2.108, 9.839, 13.653], [6.234, 1.921, 17.37], [6.483, 7.002, 18.429], [1.13, 7.588, 19.768], [2.211, 6.074, 15.749], [2.819, 6.095, 18.264], [2.882, 2.328, 18.595], [1.613, 3.344, 12.31], [0.601, 9.1, 13.468], [7.262, 5.36, 13.051], [4.073, 9.698, 16.772], [2.897, 4.931, 20.873], [10.009, 10.027, 14.466], [7.606, 4.011, 15.31], [7.827, 9.113, 11.02], [7.835, 8.766, 15.21], [9.313, 2.642, 17.888], [5.257, 5.119, 14.842]]}, "structure_after_r2SCAN": {"cell_angstrom": [10.5, 10.5, 30.0], "elements": "O O O O O O O O O O Si O O Si O Si O Si Si Si O O Si O Si Si O O O O O O O O O Si Si Si Si O O O O Si Si Si Si O O O O O O Si O Si Si Si O Si Si O O O Si O O O O O O O O O Hf O O Hf O O O O Hf Hf O Hf Hf O O O O O O O Hf Hf Hf O O O Hf O O O O Hf O O O O O Hf Hf O O O O Hf O O O Hf Hf O O Hf Hf O O O Hf O Hf O O Hf Hf O Hf O Hf O O O O O O O La O O La Al La Al O La O O O La La O O", "tags": "11111101011001100110110011000111111010000000110010101101010001010100000021221212222211112112111112211221111222121222221121212211222221111121221111111111111111111111", "positions_angstrom": [[1.265, 8.164, 14.244], [4.284, 7.492, 13.252], [10.27, 2.087, 11.036], [1.505, 0.285, 9.979], [1.796, 3.02, 19.6], [9.614, 4.834, 11.406], [4.453, 9.65, 7.053], [8.038, 3.029, 12.3], [8.537, 1.467, 6.604], [4.441, 9.992, 12.793], [2.308, 6.571, 11.124], [7.376, 3.233, 5.292], [0.946, 4.693, 7.293], [7.082, 5.666, 14.532], [6.056, 10.512, 10.782], [6.876, 3.673, 9.215], [5.668, 2.308, 6.816], [3.579, 0.8, 13.197], [0.502, 1.541, 9.706], [7.638, 4.477, 6.332], [7.235, 4.669, 10.416], [7.026, 2.111, 9.592], [7.037, 1.801, 6.077], [3.736, 7.984, 9.112], [10.272, 1.361, 14.89], [0.954, 9.264, 10.415], [4.227, 7.091, 6.705], [0.634, 2.072, 6.885], [2.06, 8.692, 7.187], [9.217, 7.319, 10.876], [3.758, 6.023, 10.561], [2.07, 8.193, 10.975], [3.668, 2.098, 12.218], [3.907, 1.228, 14.774], [10.251, 2.267, 13.494], [10.15, 5.696, 7.317], [8.049, 4.567, 11.825], [1.544, 3.213, 7.623], [5.978, 0.838, 9.464], [6.539, 0.26, 5.7], [0.088, 8.867, 9.019], [5.784, 6.479, 8.682], [7.687, 3.846, 7.83], [4.573, 2.698, 7.942], [5.217, 8.59, 12.552], [4.809, 7.05, 9.869], [0.469, 8.68, 7.437], [9.09, 5.178, 6.192], [5.552, 7.914, 11.016], [5.279, 3.87, 8.857], [7.666, 7.019, 15.156], [10.352, 9.984, 6.661], [1.102, 5.943, 10.239], [9.169, 1.889, 12.304], [9.738, 0.863, 8.792], [1.615, 7.846, 15.788], [5.798, 6.813, 7.075], [9.964, 6.045, 10.346], [4.536, 1.378, 8.898], [9.944, 0.983, 7.191], [3.575, 8.362, 7.523], [0.074, 9.482, 11.747], [6.461, 5.6, 6.246], [0.969, 2.024, 15.711], [6.073, 9.755, 6.916], [2.242, 5.806, 12.544], [9.519, 5.755, 8.81], [6.605, 8.215, 6.764], [3.15, 3.108, 7.282], [6.627, 10.364, 8.332], [1.504, 2.949, 9.21], [10.481, 7.232, 6.92], [4.982, 2.064, 22.848], [8.687, 6.075, 18.805], [1.48, 8.785, 24.237], [1.477, 10.039, 22.654], [1.014, 11.059, 18.781], [6.729, 6.201, 23.137], [6.741, 8.787, 13.059], [1.482, 7.314, 22.85], [6.728, 4.826, 24.607], [8.476, 10.041, 22.654], [10.229, 6.202, 23.137], [4.982, 3.534, 24.239], [6.642, 0.842, 21.042], [1.312, 4.736, 20.539], [10.328, 2.083, 19.232], [10.26, 6.157, 21.006], [8.479, 7.317, 22.847], [10.013, 3.586, 20.593], [3.321, 1.572, 17.457], [1.483, 4.788, 22.657], [9.175, 8.804, 19.301], [8.789, 1.461, 15.55], [5.026, 9.861, 20.446], [1.457, 10.059, 20.373], [10.392, 7.275, 18.774], [3.231, 2.386, 24.665], [3.229, 4.827, 24.616], [2.705, 8.758, 16.564], [8.527, 5.021, 20.516], [10.225, 2.387, 24.664], [3.231, 7.638, 24.665], [6.789, 6.092, 21.037], [6.604, 9.205, 16.732], [3.607, 5.873, 14.187], [3.118, 4.076, 17.265], [6.729, 10.078, 24.612], [8.48, 2.069, 22.839], [4.98, 7.316, 22.846], [3.221, 10.813, 20.926], [10.227, 0.951, 23.138], [5.201, 4.868, 20.455], [6.728, 7.635, 24.664], [10.229, 7.637, 24.663], [4.986, 10.04, 22.652], [4.977, 4.789, 22.656], [3.229, 0.952, 23.137], [4.63, 3.088, 19.647], [1.178, 5.684, 18.823], [1.479, 2.064, 22.854], [6.48, 2.048, 19.26], [4.981, 8.785, 24.237], [5.316, 10.99, 18.874], [3.23, 10.078, 24.606], [8.48, 3.535, 24.233], [2.82, 2.691, 15.843], [2.894, 3.943, 14.236], [8.48, 4.793, 22.651], [6.734, 2.384, 24.662], [8.479, 8.786, 24.238], [10.228, 4.829, 24.608], [6.732, 0.949, 23.136], [7.028, 3.714, 20.24], [8.535, 0.473, 12.457], [8.208, 3.074, 16.522], [8.368, 10.148, 20.519], [10.866, 7.624, 16.834], [1.48, 3.537, 24.241], [4.484, 8.542, 19.041], [3.23, 6.199, 23.142], [10.224, 10.078, 24.61], [10.237, 11.101, 21.017], [8.412, 1.174, 19.166], [6.798, 8.869, 20.46], [5.262, 5.831, 18.749], [1.997, 10.906, 13.141], [6.559, 2.555, 17.352], [6.831, 7.599, 18.525], [1.481, 8.243, 19.647], [2.523, 6.442, 15.72], [3.182, 6.679, 18.196], [3.242, 2.895, 18.596], [1.875, 3.347, 12.257], [0.889, 9.604, 13.352], [7.402, 5.549, 12.901], [4.464, 10.188, 16.845], [3.242, 5.58, 20.807], [10.309, 10.28, 14.574], [7.89, 4.436, 15.208], [7.965, 9.235, 11.039], [7.994, 9.23, 15.016], [9.654, 3.248, 17.794], [5.469, 5.481, 14.734]]}, "run_times": ["melt and quench of 2 cells with the learned potential PET-MAD, 64 runs (164 atoms): 2,437 to 4,564 s each on 4 vCPUs (AMD EPYC, Intel Xeon).", "r²SCAN relaxation, 128 runs (164 atoms): 139 to 1,220 s each on 16 vCPUs (AMD EPYC, Intel Xeon).", "HSE06 single point, 4 runs (164 atoms): 522 to 1,167 s each on 16 vCPUs (AMD EPYC, Intel Xeon)."]}